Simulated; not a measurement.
{"material": "Fm-3m HoAs(100) on Im-3m Fe(100)", "family": "joints between two conductors", "design": {"substrate": "Fe", "film": "HoAs", "fit": 1}, "method": "One abrupt interface between two stoichiometric slabs in vacuum, at 0 K, with the film strained to the substrate. Indices are on the axes of each space group's standard setting. Each crystal was relaxed beforehand in r²SCAN+rVV10 in VASP. The learned potential PET-MAD ranked its faces and endings, and with D3 chose the arrangement, and but for magnetic metals and some other magnets set the film's thinning and inner displacements and each slab's far face, which DFT holds as they are. r²SCAN+rVV10 in our DFT code (PAW, 480 eV, dipole correction) relaxed up to 6 Å on each side of the interface, and the same atoms of each slab alone, for up to three pairs of endings. The values are those of the pair with the highest work of separation less the cost of its two cuts, which is the potential's less what the bare slabs gain in DFT.", "check_against_measurements": {"summary": "The works were compared with published values for 30 pairs. The 6 pairs of solid elements, whose values rest on estimated surface energies, were 0.27 J/m² off (root mean square), but the 24 of a metal on a carbide, nitride or boride, mostly measured as liquid drops and then raised by 28% (the median by which the solid metals' calculated surface energies exceed their liquids' measured surface tensions), were 1.3 J/m² too high on average, and their differences hardly beat predicting none (1.15 against 1.26 J/m²). The work functions of 41 faces, nearly all of elements, were 0.31 eV off, and 0.11 eV too low on average. Works between other compounds, and the distance, are unchecked. About a fifth of the library was added after this comparison: most of its magnets, ordered alloys and semimetals, every crystal of over 24 atoms, and those with Pr, Nd or a noble gas.", "properties": {"work of separation": {"bar": "missed, with an error in a change of 1.18 J/m², against a bar of 0.45 and 1.44 for predicting no change", "least_change_taken_as_resolved": "1.45 J/m²"}, "contact potential": {"bar": "missed, with an error in a change of 0.41 eV, against a bar of 0.30 and 0.82 for predicting no change", "least_change_taken_as_resolved": "0.45 eV"}}}, "known_limit": "Where our DFT code holds a lanthanide's 4f shell in the core, it uses pslibrary's PAW files with an added f projector. That projector was set by agreement with VASP, so a repeat in VASP isn't wholly independent.", "warnings": ["The 4f electrons of Ho are held in the core, as for a trivalent atom, by pslibrary's PAW files with an added f projector that was set by agreement with VASP.", "Nothing tests how far the two crystals would react in time, or whether this interface could be grown. Other faces, endings or oxygen contents can give very different values."], "caution": "Some of these results are doubtful; see the notes after them.", "substrate": {"formula": "Fe", "space_group": "Im-3m", "lattice_lengths_A": [2.855, 2.855, 2.855], "face": "(100)", "cells_in_the_ending": 1, "outer_planes_before_relaxing": "Fe, Fe at 1.4 Å, Fe at 2.9 Å", "bare_work_function_eV": 3.83}, "film": {"formula": "HoAs", "space_group": "Fm-3m", "lattice_lengths_A": [5.763, 5.763, 5.763], "face": "(100)", "cells_in_the_ending": 1, "outer_planes_before_relaxing": "HoAs, HoAs at 2.9 Å", "on_the_relaxed_bare_face": "each element's outermost atom lies at a depth of 0.0 Å for As and 0.2 Å for Ho", "note": "The lattice lengths are the unstrained crystal's, and the bare levels the strained film's.", "bare_work_function_eV": 4.02}, "fit": "1 cell of HoAs(100) on 2 of Fe(100), with [01-1] along [01-1], in 16.3 Å² and 26 atoms; the film is strained by −0.9% and −0.9% in the plane and +0.5% along its normal", "values": {"work_of_separation_J_per_m2": 2.3, "shortest_distance_across_A": 2.63, "contact_potential_eV": 0.2}, "standard_errors": {}, "definitions": {"work_of_separation_J_per_m2": "The energy to part the interface into two relaxed slabs, with the film still strained.", "shortest_distance_across_A": "The shortest distance between an atom of the substrate and one of the film.", "contact_potential_eV": "The film's work function less the substrate's, on the bare faces that join."}, "search": ["the learned potential PET-MAD, with D3's dispersion, relaxed 32 placings, and has a work of separation of 3.84 J/m² for this one", "HoAs ends, before relaxing and in one cell of its face, in HoAs, HoAs at 2.9 Å", "the potential has no spin, and was given Cr in place of Fe and Y in place of Ho", "in the search, ferromagnetic Fe kept its bulk's structure throughout"], "other_endings": [], "bonding": "shortest distance across 2.63 Å (As–Fe, the film's atom first); contacts within 1.17 times their covalent radii and 0.7 Å of both atoms' shortest: As–Fe 24.5 per nm² at 2.63 Å, Ho–Fe 30.7 per nm² at 2.98–3.59 Å", "structure": {"cell_A": [[2.855, 2.855, 0.0], [-2.855, 2.855, 0.0], [0.0, 0.0, 35.84]], "symbols": "Fe Fe Fe Fe Fe Fe Fe Fe Fe Fe Fe Fe Fe Fe Fe Fe Fe Fe Ho As Ho As Ho As Ho As", "substrate_atoms": 18, "positions_from_the_learned_potential_A": [[0.0, 0.0, 6.76], [1.43, 1.43, 8.19], [0.0, 0.0, 9.62], [1.43, 1.43, 11.05], [0.0, 0.0, 12.47], [1.43, 1.43, 13.9], [0.0, 0.0, 15.33], [1.43, 1.43, 16.76], [0.0, 0.0, 18.18], [0.0, 2.86, 6.76], [-1.43, 1.43, 8.19], [0.0, 2.86, 9.62], [-1.43, 1.43, 11.05], [0.0, 2.86, 12.47], [-1.43, 1.43, 13.9], [0.0, 2.86, 15.33], [-1.43, 1.43, 16.76], [0.0, 2.86, 18.18], [1.42, 1.43, 28.92], [1.43, 4.28, 29.08], [1.43, 4.28, 26.12], [1.43, 1.43, 26.09], [1.42, 1.43, 23.2], [-1.43, 1.43, 23.22], [1.42, 4.28, 20.39], [1.42, 1.43, 19.74]], "relaxed_positions_A": [[0.0, 0.0, 6.76], [1.43, 1.43, 8.19], [0.0, 0.0, 9.62], [1.43, 1.43, 11.05], [0.0, 0.0, 12.47], [1.43, 1.43, 13.9], [-0.0, 0.0, 15.34], [1.43, 1.43, 16.74], [-0.0, 0.0, 18.17], [0.0, 2.86, 6.76], [-1.43, 1.43, 8.19], [0.0, 2.86, 9.62], [-1.43, 1.43, 11.05], [0.0, 2.86, 12.47], [-1.43, 1.43, 13.89], [-0.0, 2.86, 15.34], [-1.43, 1.43, 16.78], [-0.0, 2.86, 18.17], [1.43, 1.43, 28.85], [1.43, 4.29, 29.0], [1.43, 4.29, 26.04], [1.43, 1.43, 26.01], [1.43, 1.43, 23.17], [-1.43, 1.43, 23.16], [1.43, 4.28, 20.36], [1.43, 1.43, 19.86]], "largest_force_eV_per_A": 0.029}, "notes_on_the_results": {"warnings": ["HoAs has few states at its Fermi level, which its faces, strain or doping can therefore move, and it's calculated without spin–orbit coupling."]}, "run_times": ["structure search with the learned potential PET-MAD and D3 (26 atoms): 94 s on 16 vCPUs (Intel Xeon).", "r²SCAN+rVV10 relaxation of a slab in our DFT code, 3 runs (8 to 26 atoms): 18 to 216 s each on 16 vCPUs (AMD EPYC, Intel Xeon).", "r²SCAN+rVV10 single point of a slab in our DFT code, 3 runs (8 to 26 atoms): 23 to 511 s each on 16 vCPUs (Intel Xeon)."]}